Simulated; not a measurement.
{"film": "amorphous Ga–Zn oxide (Ga:Zn = 2:1)", "defect": "one Cl in place of an O", "series": "Cl atoms in place of O in amorphous Ga–Zn oxide (Ga:Zn = 2:1), from site to site", "method": "Plane-wave PAW DFT in our DFT code, at the one k-point (¼, ¼, ¼) and at the film's own fixed lattice. r²SCAN found the structures, with the middle of a smooth cutoff at 330 eV in the searches and then at 540 eV. HSE06, DD-PBE0 and HISS are single points at those structures, at 510 eV. DD-PBE0 has 1/ε∞ = 0.313 of exact exchange, by the film's calculated ε∞, and HISS is a double range-separated hybrid. An even number of electrons was relaxed without spin, and then tested for a lower magnetic state in r²SCAN, but not in the hybrids. \"HSE06, relaxed\" is no single point, but has each structure converged again in HSE06. At each charge DFT relaxed starting structures about the site. Where a first round of those gave a form of the wanted sort, with an even number of electrons, a learned potential proposed more. The lowest form of that sort was taken, which needn't be the lowest in the cell. Where hops were searched, it then settled, step by step, into any lower minimum that it reaches with its charge kept, either over less than 0.2 eV or, if that minimum is no hop away, by a way no higher than its lowest hop. The film wasn't annealed about it. At +1 it's the ion Cl⁻ at the chosen O's site, or within 2.5 Å of it. At −1, r²SCAN searched for a form that traps two further electrons on metals, of which one lies within 4.2 Å of that site or of the ion. Where there is none, or the level (+1/−1) lies over the conduction edge, it's a shallow donor as far as this search shows, and any such trap is at most metastable. Its starts had the ion at or beside its site, so that form and level are for an ion that has had no time to diffuse away. Parting into a neutral vacancy and a distant ion is often lower, and is estimated apart, where both were calculated. That adds the vacancy's formation energy to that of the added ion that is its cell's lowest in r²SCAN, with no interaction or barrier. Charge 0 wasn't searched, since all three traps of one electron that we tested gave it to the band in a larger cell. A formation energy has the Fermi level at the same method's conduction edge, counts Cl from ½Cl₂ and O from ½O₂ at rest, and has Kumagai and Oba's correction for a charge's images. A level (q/q′) is the Fermi level at which those charges' lowest forms tie. Unless they say otherwise, levels are counted from the same method's conduction edge in the perfect cell, with its atoms at rest, so a positive one is in the band. The valence edge is that cell's highest filled level, and a level under it means that the holes would rather be in the band. Two charges' forms may lie at different places, and what is calculated from both then includes the energy of that move. The edges are from a 2×2×2 mesh through Γ. Electrons that spread over more than a quarter of the atoms are the band's, and give no value. Atoms' charges and spins, lengths and harmonic wavenumbers are r²SCAN's, the last with all but the defect's own atoms held. A free energy adds the ideal gases, those atoms' modes and an O₂'s spin states, less the chosen O's three modes for each O of the film that those atoms include or replace, and no other change in the film's vibrations or edges. To see whether the glass itself had relaxed, each of r²SCAN's forms was undone and relaxed, which can miss a gain. A form one hop away wasn't, and may include one. It's the end of a hop that was recorded, and others may end lower. In, Ga and Zn count as bonded to O, F or N within 2.65, 2.35 and 2.5 Å, and to Cl within 0.35 more. Two anions are bonded within 2.1 Å, or 2.3 with Cl. A metal's count of O leaves out an added O₂. Its bond to O is broken or made if it passes that length by 0.15 Å on both sides. Coordinates are in Å from the middle of the defect's anions, or from the O that has most of a lone hole, as are a form's distances to the chosen site and to other forms. The film's change leaves out any atom that is added or taken out, with its bonds.", "film's_making": "The film is modelled by 8 cubic, periodic and stoichiometric cells of 168 atoms, with no surface and no hydrogen of their own. A learned potential cooled each from a melt, at 10 K/ps from 1,900 to 700 K, at no pressure. r²SCAN relaxed the cells to zero pressure, though a cube keeps a shear stress of about 1 GPa, and aged them: it put a vacancy (neutral, and +2) or a proton at each O, or a hydride beside each metal atom, relaxed, undid that and relaxed again, and kept any form that was over 0.04 eV lower with no O–O or metal–metal bond. A wider search can still find lower ones. A sputtered or ALD film isn't made so, and its structure may differ.", "known_errors": "At 30 sites of ten such defects in three compositions, r²SCAN's search was repeated with up to twice the starts and other random shakes. Of their 55 forms, 51 kept their energy within 0.05 eV. The other four differed by 0.3 to 0.5 eV (20 to 35% of r²SCAN's mean gap), two each way, so a search can miss a lower form. The two that fell were among the five traps beside F or Cl, so the level (+1/−1) may well be too high, there by 0.15 eV. In cells four times as large, relaxed again in r²SCAN at the lower cutoff and with no new search, 55 formation energies moved by 0.13 eV, and 39 levels by 0.12 (root mean squares; both about 9% of that gap). Those of charged added O, of two holes and of two trapped electrons moved by up to 0.5. At the same structures, 16 r²SCAN levels differed in VASP by 0.04 eV, and 47 formation energies by 0.08 (root mean squares; 3 and 6% of that gap). At 15 sites this defect's formation energy at +1 was higher there, by 0.13 eV (9%) on average, for a reason that we haven't traced. From each method's conduction edge, 27 two-electron levels of added O, and of N, F or Cl in an O's place, lay on average 0.60 eV higher in r²SCAN than in the RPA with G₀W₀'s edge, and 0.42 higher in HSE06 (20 and 14% of G₀W₀'s gap). DD-PBE0's and HISS's differed from the RPA's by 2 and 4% of it (root mean squares).", "lab_check": "No energy or level of this defect in an amorphous film was compared with a measurement, so those and their trends with composition are unchecked. In crystals, the enthalpies of making ZnCl₂, GaCl₃ and InCl₃ from their metals' oxides and Cl₂, with O₂ given off, were compared with measured ones, at 298 K and with r²SCAN's harmonic modes. HSE06's were 0.06 eV off for each Cl (a root mean square; 25% of these small enthalpies), within our bar of 0.2 eV, r²SCAN's 28%, DD-PBE0's 24% and HISS's 9%. HSE06's changes between metals were off by 12% of the measured changes, within our bar of 50%. None has dispersion, which would lower these open crystals, so errors may cancel there. HSE06's gap of amorphous InGaZnO₄ is 21% under measured ones, and DD-PBE0's and HISS's are 8 to 9% over.", "cell": {"atoms": "Ga48 Zn24 O96", "side_Å": 12.8, "film's_density_g/cm³": 5.08}, "site": "cell 4, site 104 (Ga2Zn), an O that was chosen at random, apart from its cell's others", "that_O_in_the_perfect_film": {"its_metals_(and_how_many_O_each_has)": "Ga at 1.83 Å (4 O), Ga at 1.84 Å (5 O), Zn at 2.02 Å (4 O)", "Bader_charge_e": -1.32, "electron's_potential_energy_over_the_mean_at_O_eV": 0.25, "atoms_within_3.5_Å_of_it_xyz": "O 0.00 0.00 0.00; Ga 1.36 -0.60 -1.08; Ga -1.20 1.27 -0.56; Zn 0.43 -0.68 1.86; O -1.72 0.56 -2.22; O 2.32 -0.44 1.73; O 1.64 -2.39 -0.85; O -0.23 0.75 2.92; O 1.28 0.12 -2.77; O -0.87 2.71 1.13; O -2.88 1.05 0.34; O 2.97 0.32 -0.82; O -0.66 2.91 -1.34; Ga 3.00 1.01 0.88; Ga -0.31 0.73 -3.36; O 0.03 -2.52 2.42"}, "cell's_gap_eV": {"r²SCAN": 1.93, "HSE06": 3.16, "DD-PBE0": 4.5, "HISS": 4.12, "HSE06, relaxed": 3.23}, "calculated_static_permittivity_in_the_correction": 10.4, "charges": [{"charge": "+1", "starting_structures": "35", "it_is": "a chloride ion", "its_anions": [{"atom": "Cl", "its_metals_(and_how_many_O_each_has)": "Ga at 2.22 Å (4 O), Zn at 2.54 Å (3 O)", "Bader_charge_e": -0.64}], "from_the_chosen_site_Å": 0.34, "film's_change": {"furthest_move": "Ga by 1.36 Å", "move_over_0.5_Å": "1 Ga, 4 Zn and 5 O", "bonds_broken": "3 Zn–O", "bonds_made": "3 Ga–O and 3 Zn–O"}, "atoms_within_3.5_Å_xyz": "Cl 0.00 0.00 0.00; Ga -1.25 1.76 -0.54; Zn 0.87 -0.39 2.35; O -1.70 1.05 -2.18; O 1.87 -2.08 -1.00; O 2.56 -0.41 1.51; Ga 2.39 -0.62 -2.04; O -2.87 1.46 0.42; O -0.76 2.97 1.20; Ga 3.06 1.15 0.70; O 0.28 -2.23 2.49; O 3.05 0.82 -1.12; O -0.09 0.98 3.23; O -2.43 -0.81 2.20; Ga -0.30 0.92 -3.34; O 1.16 -0.18 -3.29", "its_own_atoms'_wavenumbers_cm⁻¹": [319, 181, 111], "formation_energy_eV": {"r²SCAN": 1.71, "HSE06": 2.2, "DD-PBE0": 2.73, "HISS": 2.7, "HSE06, relaxed": 2.22}, "of_which_the_images'_correction_in_r²SCAN_eV": 0.12, "to_add_for_a_free_energy_eV": {"against": "1 bar of Cl₂ and 0.2 bar of O₂"}}, {"charge": "−1", "starting_structures": "52, of which 18 shared their charge with a band, or had no bond to hold it", "it_is": "a chloride ion, with two electrons trapped near it", "its_anions": [{"atom": "Cl", "its_metals_(and_how_many_O_each_has)": "Ga at 2.27 Å (4 O), Ga at 2.46 Å (2 O)", "Bader_charge_e": -0.63}], "trapped_electrons": {"in_a_bond_whose_level_is_mixed_with_r²SCAN's_highest_valence_state,_or_lies_under_it": "Ga with 3 O (and gains 0.52 e), Ga with 2 O (and gains 0.73 e)", "closest_of_those_metals": "Ga–Ga at 2.41 Å, against 3.13 in the perfect film"}, "from_the_chosen_site_Å": 0.3, "film's_change": {"furthest_move": "O by 2.81 Å", "move_over_0.5_Å": "6 O, 5 Zn and 2 Ga", "bonds_broken": "4 Ga–O and 3 Zn–O", "bonds_made": "4 Ga–O and 5 Zn–O"}, "atoms_within_3.5_Å_xyz": "Cl 0.00 0.00 0.00; Ga -1.23 1.77 -0.73; Ga 1.57 -0.25 -1.88; O 2.54 -0.29 1.53; Zn 1.12 -0.48 2.77; O -1.59 1.04 -2.39; O 1.84 -2.03 -1.41; O -0.04 1.00 3.01; O -0.81 2.94 0.92; O -2.39 -0.76 2.04; O -2.90 1.43 0.17; O 3.00 0.71 -1.23; Ga 3.08 1.13 0.57; O 0.21 -2.22 2.55; Ga 0.55 2.54 2.28; Ga -0.02 0.77 -3.38", "its_own_atoms'_wavenumbers_cm⁻¹": [287, 224, 128], "trapped_electrons'_Kohn–Sham_level_from_the_conduction_edge_eV": {"HSE06": -2.66, "DD-PBE0": -3.91, "HISS": -3.45, "HSE06, relaxed": -2.68}, "formation_energy_eV": {"r²SCAN": 2.56, "HSE06": 2.51, "DD-PBE0": 1.92, "HISS": 2.23, "HSE06, relaxed": 2.49}, "of_which_the_images'_correction_in_r²SCAN_eV": 0.05, "to_add_for_a_free_energy_eV": {"against": "1 bar of Cl₂ and 0.2 bar of O₂"}}], "between_the_charges'_forms_in_r²SCAN_Å": {"+1 and −1": 0.3}, "levels_from_the_conduction_edge_eV": {"(+1/−1)": {"r²SCAN": 0.42, "HSE06": 0.16, "DD-PBE0": -0.4, "HISS": -0.24, "HSE06, relaxed": 0.14}}, "stablest_of_these_charges_at_the_conduction_edge,_before_any_hop": {"r²SCAN": "+1", "HSE06": "+1", "DD-PBE0": "−1", "HISS": "−1", "HSE06, relaxed": "+1"}, "those_methods_agree_on_it": false, "formation_energy_of_this_site's_bare_vacancy,_before_any_settling_elsewhere,_by_charge_eV": {"+2": {"r²SCAN": 4.76, "HSE06": 5.25, "DD-PBE0": 6.47, "HISS": 6.4}, "0": {"r²SCAN": 3.88, "HSE06": 3.79, "DD-PBE0": 3.94, "HISS": 4.24, "HSE06, relaxed": 3.78}}, "energy_of_filling_it_from_½Cl₂,_with_electrons_at_the_conduction_edge_eV": {"from charge 0 to +1": {"r²SCAN": -2.17, "HSE06": -1.59, "DD-PBE0": -1.21, "HISS": -1.54, "HSE06, relaxed": -1.57}, "from charge +2 to +1": {"r²SCAN": -3.05, "HSE06": -3.05, "DD-PBE0": -3.75, "HISS": -3.71}}, "if_it_parts_into_that_vacancy_and_a_distant_ion": {"added_ions_compared_in_this_cell": 1, "formation_energy_of_the_lowest_at_−1_eV": {"r²SCAN": -1.38, "HSE06": -1.34, "DD-PBE0": -2.0, "HISS": -1.93, "HSE06, relaxed": -1.38}, "its_sum_with_the_neutral_vacancy's_eV": {"r²SCAN": 2.5, "HSE06": 2.44, "DD-PBE0": 1.94, "HISS": 2.31, "HSE06, relaxed": 2.41}, "that_sum_over_the_searched_form_at_−1_eV": {"r²SCAN": -0.05, "HSE06": -0.07, "DD-PBE0": 0.02, "HISS": 0.08, "HSE06, relaxed": -0.08}, "level_(+1/−1)_with_that_sum,_from_the_conduction_edge_eV": {"r²SCAN": 0.4, "HSE06": 0.12, "DD-PBE0": -0.4, "HISS": -0.19, "HSE06, relaxed": 0.1}}, "repeats": [{"method": "r²SCAN in VASP 6.6.1, with its usual PAW potentials (In_d, Ga_d, Zn, O and Cl), at 600 eV and at the same k-point and structures. Where a filled level lies within 0.5 eV of the conduction edge, the lower of a singlet and a triplet is taken. A charged cell's PBEsol start warns of BRMIX, as it begins from neutral atoms. The gases, the alignment, the gap and the edge are VASP's own, the last two from a run at Γ alone.", "cell's_gap_eV": 1.88, "formation_energy_by_charge_eV": {"+1": 1.78, "−1": 2.6}, "level_(+1/−1)_from_the_conduction_edge_eV": 0.41}], "notes": ["At charge +1, this is the form into which it settled while its hops were searched, 0.06 eV under the first search's lowest in r²SCAN. ", "At charge +1, the film doesn't go back once the defect is undone, but in r²SCAN stays 0.91 eV over where it began.", "At charge −1, the film doesn't go back once the defect is undone, but in r²SCAN stays 1.12 eV over where it began.", "In r²SCAN, HSE06 and relaxed HSE06 it's a shallow donor here, unless the ion can leave its site behind, and this form at −1 is at most metastable."], "note_on_the_runs": "A run of rough relaxations has up to four, with the time of all and the steps of the longest.", "run_times": ["rough r²SCAN relaxations of a search, in our DFT code, 48 runs (168 atoms): 102 to 2,256 s each on 4 vCPUs (AMD EPYC, AMD EPYC 9755, Intel Xeon).", "relaxations with a learned potential, and not DFT (168 atoms): 8 s on one shared H100.", "r²SCAN relaxation and single point, in our DFT code, 6 runs (168 atoms): 207 to 537 s each on 8 vCPUs (AMD EPYC, AMD EPYC 9755, Intel Xeon).", "single points in HSE06, DD-PBE0, HISS, with the search for lower states, in our DFT code, 3 runs (168 atoms): 40 to 52 s each on one H100.", "HSE06 relaxation and single point, in our DFT code, 3 runs (168 atoms): 22 to 30 s each on one H100.", "r²SCAN force constants by finite differences, in our DFT code, 4 runs (168 atoms): 155 to 416 s each on 8 vCPUs (AMD EPYC, AMD EPYC 9755, Intel Xeon).", "the molecule Cl₂ in each method, with its modes, in our DFT code (2 atoms): 270 s on 8 vCPUs (Intel Xeon).", "the molecule O₂ in each method, in our DFT code (2 atoms): 43 s on one H200.", "rough r²SCAN relaxations of a search, in our DFT code (168 atoms): 7 s on one H200.", "r²SCAN relaxation and single point, in our DFT code (168 atoms): 10 s on one H200.", "single points in HSE06, DD-PBE0, HISS, with the search for lower states, in our DFT code (168 atoms): 38 s on one H200.", "HSE06 relaxation and single point, in our DFT code (168 atoms): 18 s on one H200.", "single points in r²SCAN, HSE06, DD-PBE0, HISS, with the search for lower states, in our DFT code (168 atoms): 110 s on one H200.", "single points in HSE06, with the search for lower states, in our DFT code (168 atoms): 33 s on one H200."]}